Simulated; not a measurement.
{"formula": "ScPt5Ge", "space_group": "P4/mmm", "property": "relaxed structure and formation energy", "method": {"name": "r²SCAN", "program": "our DFT code", "known_error": "On alloys and other crystals with few anions or none in our tests, it missed measured formation enthalpies by 0.05 eV per atom and volumes by 1.5% on average. Its competing phases and elements may have used any of our builds. Put on one zero, their energies agreed within 0.13 meV per atom in nine of ten, but about one magnetic run in fifty ended in another state."}, "notes": ["A learned potential took the relaxation's first steps, and DFT finished it. No distortion of lower symmetry was looked for, except any that an order of spins or orbitals brings, so the crystal may be unstable against one.", "The values with spin–orbit coupling rest on a further run, with no atom moved. All the others leave it out. In our tests on six compounds, our DFT code and VASP differed by 0.01 eV per atom on average in the coupling's effect on the formation energy.", "The hull is built from a list of measured and predicted phases of these elements, in the same method. Most of those were relaxed by a learned potential and then loosely by DFT, which in a few left the potential's cell as it was.", "In our tests the cohesive energies of 22 transition metals missed by 0.4 eV per atom on average, and a compound carries its elements' errors in proportion.", "The states at the Fermi level are averaged over about 0.1 eV.", "A label such as Pt1 counts that element's sites, in the structure's order.", "The formation energy is relative to hcp Sc (ferromagnetic in r²SCAN, unlike the real metal; the moments lower that metal by about 40 meV per Sc atom), fcc Pt and diamond Ge.", "Our list of phases has no other structure of this formula, so none was compared."], "values": {"formation_energy_eV_per_atom": -0.874, "energy_above_hull_meV_per_atom": 0, "cohesive_energy_eV_per_atom": 6.06, "band_gap_eV": 0.0, "states_at_fermi_level_per_eV_per_atom": 0.3, "unenhanced_sommerfeld_coefficient_mJ_per_K2_per_mol_of_atoms": 0.7, "density_g_per_cm3": 16.09, "volume_Å3_per_atom": 16.11, "magnetic_order": "none", "formation_energy_with_spin_orbit_eV_per_atom": -0.83, "band_gap_with_spin_orbit_eV": 0.0, "states_at_fermi_level_with_spin_orbit_per_eV_per_atom": 0.33, "dimensions_of_bonding": 3, "is_polar": false, "nearest_neighbours_Å": {"Pt–Ge": 2.52, "Sc–Pt": 2.81}, "neighbours": {"Sc": "12 Pt (4 at 2.81 and 8 at 2.83 Å) [cuboctahedron]", "Pt1": "4 Sc at 2.81 Å and 8 Pt at 2.83 Å [cuboctahedron]", "Pt2": "2 Ge at 2.52 Å (104° apart), 7 Pt (4 at 2.81, 2 at 2.83 and 1 at 3.10 Å) and 2 Sc at 2.83 Å", "Ge": "8 Pt at 2.52 Å [cube]"}, "shortest_distances_of_other_pairs_Å": {"Sc–Sc": 3.98, "Ge–Ge": 3.98}, "lowest_mixture_of_other_formulas": [{"formula": "ScPt7Ge2", "space_group": "I4/mmm", "share_of_atoms": 0.714, "formation_energy_eV_per_atom": -0.726, "structure_is_from": "Alexandria"}, {"formula": "ScPt3", "space_group": "Pm-3m", "share_of_atoms": 0.286, "formation_energy_eV_per_atom": -1.119, "structure_is_from": "the Materials Project"}], "energy_above_that_mixture_meV_per_atom": -36}, "structure": {"cell": {"a": 3.975, "c": 7.137}, "sites": [["Sc", "1a", 0, 0, 0], ["Pt", "1c", 0.5, 0.5, 0], ["Pt", "4i", 0, 0.5, 0.2825], ["Ge", "1d", 0.5, 0.5, 0.5]], "relaxed_in": "r²SCAN", "before_relaxation": {"source": "a calculated one from the Alexandria database", "space_group": "P4/mmm", "cell": {"a": 4.014, "c": 7.172}, "sites": [["Sc", "1a", 0, 0, 0], ["Pt", "1c", 0.5, 0.5, 0], ["Pt", "4i", 0, 0.5, 0.2811], ["Ge", "1d", 0.5, 0.5, 0.5]]}}, "notes_on_the_results": {"notes": ["The relaxed crystal is itself among the listed phases, one from Alexandria.", "No lower state came from starting with parallel spins."]}, "run_times": {"relaxation_and_ground_state": ["The learned potential PET-MAD, first guess at the structure, which DFT may not use (7 atoms): 15 s on 4 vCPUs (AMD EPYC).", "Our DFT code, r²SCAN single point, 5 runs (7 atoms): from 5 s (294 k-points, light settings) to 10 s (294 k-points, spin-polarised, light settings) on 4 vCPUs, summing to 33 s.", "Our DFT code, r²SCAN relaxation (7 atoms, 384 k-points, 4 steps): 7 s on 4 vCPUs (AMD EPYC 9R45).", "Our DFT code, r²SCAN single point with band energies (7 atoms, 384 k-points, bands at 175 k-points): 10 s on 4 vCPUs (AMD EPYC).", "Our DFT code, r²SCAN single point with density of states (7 atoms, 216 k-points, 1,728-point k-mesh for the density of states): 9 s on 4 vCPUs (AMD EPYC 9R45).", "Our DFT code, r²SCAN+SOC single point with density of states (7 atoms, 216 k-points, 1,728-point k-mesh for the density of states): 79 s on 4 vCPUs (Intel Xeon Platinum 8488C).", "Together these used 10 vCPU-minutes."]}}